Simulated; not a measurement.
{"formula": "Sr2ScMoO6", "space_group": "P2_1/c", "property": "infrared spectrum", "method": {"name": "r²SCAN+U (U = 2.7 eV on Mo), from the harmonic vibrations at Γ and the Born charges, with those charges from Berry phases, and with the electronic permittivity in HSE06", "program": "dft", "known_error": "In our tests of r²SCAN on 200 measured infrared and Raman lines of 41 crystals, half of the frequencies were within 1.6% and nine in ten within 7%, soft ones worst, but no intensity was compared with a measurement; none of those tests was on a magnet."}, "notes": ["In our tests HSE06's electronic permittivity was 5% below the measured one in MnO, and 7 to 25% below PBEsol+U's in four oxides.", "By symmetry, the optical modes are 12Ag + 12Bg, seen in Raman spectra alone; and 17Au + 16Bu, seen in infrared spectra alone.", "Only a few kinds of bond are examined in naming a mode's motion, so it may also stretch others.", "The lines are at their harmonic, transverse frequencies. Stability away from Γ wasn't calculated. Intensities are areas, averaged over directions and for a mole of the formula as it's written. A relative one has the largest as 100, and is null where symmetry forbids the line. Brackets give the direction of the field that is absorbed. Only the main shares of the kinetic energy are given.", "The remaining notes are on the crystal's structure and ground state.", "The gap in r²SCAN+U may be too narrow, but a U on Mo or W can also open a gap in a crystal that is really a metal.", "r²SCAN+U can choose the wrong magnetic order, or give one to a crystal that really has none.", "A U can give moments to a compound with one d electron that really has none, as it does the metal SrVO₃, and VO₂, whose ions really pair."], "caution": "Some of these results are doubtful; see the notes after them.", "values": {"infrared_active_lines": 33, "strongest_line_cm-1": 568, "its_intensity_km_per_mol": 1486, "total_intensity_km_per_mol": 14041, "highest_polar_longitudinal_frequency_cm-1": 770, "lines": [{"frequency_cm-1": 89, "symmetry": "Bg", "relative_intensity": null, "raman_active": true, "kinetic_energy": "O 78%, Sr 22%"}, {"frequency_cm-1": 90, "symmetry": "Ag", "relative_intensity": null, "raman_active": true, "kinetic_energy": "Sr 93%"}, {"frequency_cm-1": 96, "symmetry": "Bu (⊥ b)", "relative_intensity": 4, "raman_active": false, "kinetic_energy": "Sr 84%"}, {"frequency_cm-1": 99, "symmetry": "Ag", "relative_intensity": null, "raman_active": true, "kinetic_energy": "O 80%, Sr 20%"}, {"frequency_cm-1": 102, "symmetry": "Au (∥ b)", "relative_intensity": 2, "raman_active": false, "kinetic_energy": "Sr 91%"}, {"frequency_cm-1": 103, "symmetry": "Au (∥ b)", "relative_intensity": 14, "raman_active": false, "kinetic_energy": "Sr 77%"}, {"frequency_cm-1": 112, "symmetry": "Bg", "relative_intensity": null, "raman_active": true, "kinetic_energy": "Sr 87%"}, {"frequency_cm-1": 118, "symmetry": "Bg", "relative_intensity": null, "raman_active": true, "kinetic_energy": "O 81%, Sr 19%"}, {"frequency_cm-1": 134, "symmetry": "Bu (⊥ b)", "relative_intensity": 9, "raman_active": false, "kinetic_energy": "O 44%, Mo 30%"}, {"frequency_cm-1": 137, "symmetry": "Ag", "relative_intensity": null, "raman_active": true, "kinetic_energy": "Sr 97%"}, {"frequency_cm-1": 140, "symmetry": "Au (∥ b)", "relative_intensity": 2, "raman_active": false, "kinetic_energy": "Mo 42%, O 28%, Sc 16%"}, {"frequency_cm-1": 142, "symmetry": "Bg", "relative_intensity": null, "raman_active": true, "kinetic_energy": "Sr 86%"}, {"frequency_cm-1": 143, "symmetry": "Au (∥ b)", "relative_intensity": 18, "raman_active": false, "kinetic_energy": "Sr 55%, O 24%"}, {"frequency_cm-1": 147, "symmetry": "Bu (⊥ b)", "relative_intensity": 29, "raman_active": false, "kinetic_energy": "Sr 41%, Mo 25%, O 23%"}, {"frequency_cm-1": 154, "symmetry": "Ag", "relative_intensity": null, "raman_active": true, "kinetic_energy": "Sr 80%, O 20%"}, {"frequency_cm-1": 156, "symmetry": "Bu (⊥ b)", "relative_intensity": 24, "raman_active": false, "kinetic_energy": "Sr 56%, O 23%, Mo 15%"}, {"frequency_cm-1": 168, "symmetry": "Bg", "relative_intensity": null, "raman_active": true, "kinetic_energy": "Sr 80%, O 20%"}, {"frequency_cm-1": 170, "symmetry": "Au (∥ b)", "relative_intensity": 0, "raman_active": false, "kinetic_energy": "Mo 67%, Sc 18%"}, {"frequency_cm-1": 210, "symmetry": "Ag", "relative_intensity": null, "raman_active": true, "kinetic_energy": "O 93%"}, {"frequency_cm-1": 210, "symmetry": "Bu (⊥ b)", "relative_intensity": 59, "raman_active": false, "kinetic_energy": "O 59%, Sc 23%"}, {"frequency_cm-1": 221, "symmetry": "Au (∥ b)", "relative_intensity": 45, "raman_active": false, "kinetic_energy": "O 72%, Sc 19%"}, {"frequency_cm-1": 225, "symmetry": "Au (∥ b)", "relative_intensity": 4, "raman_active": false, "kinetic_energy": "O 67%, Sc 24%"}, {"frequency_cm-1": 230, "symmetry": "Bu (⊥ b)", "relative_intensity": 18, "raman_active": false, "kinetic_energy": "O 66%, Mo 15%"}, {"frequency_cm-1": 255, "symmetry": "Ag", "relative_intensity": null, "raman_active": true, "kinetic_energy": "O 100%"}, {"frequency_cm-1": 259, "symmetry": "Au (∥ b)", "relative_intensity": 3, "raman_active": false, "kinetic_energy": "O 66%, Sc 23%"}, {"frequency_cm-1": 263, "symmetry": "Bu (⊥ b)", "relative_intensity": 65, "raman_active": false, "kinetic_energy": "O 70%, Sc 17%"}, {"frequency_cm-1": 265, "symmetry": "Au (∥ b)", "relative_intensity": 65, "raman_active": false, "kinetic_energy": "O 61%, Sc 30%"}, {"frequency_cm-1": 281, "symmetry": "Au (∥ b)", "relative_intensity": 5, "raman_active": false, "kinetic_energy": "O 68%, Sc 21%"}, {"frequency_cm-1": 282, "symmetry": "Bu (⊥ b)", "relative_intensity": 91, "raman_active": false, "kinetic_energy": "O 57%, Sc 36%"}, {"frequency_cm-1": 286, "symmetry": "Bg", "relative_intensity": null, "raman_active": true, "kinetic_energy": "O 97%"}, {"frequency_cm-1": 287, "symmetry": "Ag", "relative_intensity": null, "raman_active": true, "kinetic_energy": "O 99%"}, {"frequency_cm-1": 293, "symmetry": "Au (∥ b)", "relative_intensity": 43, "raman_active": false, "kinetic_energy": "O 60%, Sc 26%"}, {"frequency_cm-1": 295, "symmetry": "Bu (⊥ b)", "relative_intensity": 75, "raman_active": false, "kinetic_energy": "O 66%, Sc 28%"}, {"frequency_cm-1": 325, "symmetry": "Bg", "relative_intensity": null, "raman_active": true, "kinetic_energy": "O 98%"}, {"frequency_cm-1": 326, "symmetry": "Bu (⊥ b)", "relative_intensity": 14, "raman_active": false, "kinetic_energy": "O 86%"}, {"frequency_cm-1": 365, "symmetry": "Bu (⊥ b)", "relative_intensity": 11, "raman_active": false, "kinetic_energy": "Mo 42%, Sc 41%, O 17%"}, {"frequency_cm-1": 366, "symmetry": "Bu (⊥ b)", "relative_intensity": 13, "raman_active": false, "kinetic_energy": "Sc 41%, Mo 41%, O 18%"}, {"frequency_cm-1": 366, "symmetry": "Au (∥ b)", "relative_intensity": 0, "raman_active": false, "kinetic_energy": "Sc 46%, Mo 37%, O 17%"}, {"frequency_cm-1": 379, "symmetry": "Bg", "relative_intensity": null, "raman_active": true, "kinetic_energy": "O 99%"}, {"frequency_cm-1": 398, "symmetry": "Ag", "relative_intensity": null, "raman_active": true, "kinetic_energy": "O 100%"}, {"frequency_cm-1": 402, "symmetry": "Ag", "relative_intensity": null, "raman_active": true, "kinetic_energy": "O 100%"}, {"frequency_cm-1": 411, "symmetry": "Bu (⊥ b)", "relative_intensity": 3, "raman_active": false, "kinetic_energy": "O 35%, Sc 35%, Mo 26%"}, {"frequency_cm-1": 419, "symmetry": "Au (∥ b)", "relative_intensity": 0, "raman_active": false, "kinetic_energy": "O 43%, Sc 31%, Mo 23%"}, {"frequency_cm-1": 425, "symmetry": "Bg", "relative_intensity": null, "raman_active": true, "kinetic_energy": "O 100%"}, {"frequency_cm-1": 465, "symmetry": "Au (∥ b)", "relative_intensity": 2, "raman_active": false, "kinetic_energy": "O 75%, Sc 19%"}, {"frequency_cm-1": 528, "symmetry": "Au (∥ b)", "relative_intensity": 3, "raman_active": false, "kinetic_energy": "O 81%", "motion": "stretches Mo–O"}, {"frequency_cm-1": 530, "symmetry": "Bu (⊥ b)", "relative_intensity": 70, "raman_active": false, "kinetic_energy": "O 97%", "motion": "stretches Mo–O"}, {"frequency_cm-1": 535, "symmetry": "Bu (⊥ b)", "relative_intensity": 47, "raman_active": false, "kinetic_energy": "O 95%", "motion": "stretches Mo–O"}, {"frequency_cm-1": 539, "symmetry": "Au (∥ b)", "relative_intensity": 78, "raman_active": false, "kinetic_energy": "O 95%", "motion": "stretches Mo–O"}, {"frequency_cm-1": 542, "symmetry": "Ag", "relative_intensity": null, "raman_active": true, "kinetic_energy": "O 100%", "motion": "stretches Mo–O"}, {"frequency_cm-1": 554, "symmetry": "Bg", "relative_intensity": null, "raman_active": true, "kinetic_energy": "O 100%", "motion": "stretches Mo–O"}, {"frequency_cm-1": 563, "symmetry": "Au (∥ b)", "relative_intensity": 29, "raman_active": false, "kinetic_energy": "O 89%", "motion": "stretches Mo–O"}, {"frequency_cm-1": 568, "symmetry": "Bu (⊥ b)", "relative_intensity": 100, "raman_active": false, "kinetic_energy": "O 92%", "motion": "stretches Mo–O"}, {"frequency_cm-1": 579, "symmetry": "Ag", "relative_intensity": null, "raman_active": true, "kinetic_energy": "O 100%", "motion": "stretches Mo–O"}, {"frequency_cm-1": 700, "symmetry": "Bg", "relative_intensity": null, "raman_active": true, "kinetic_energy": "O 99%", "motion": "stretches Mo–O"}, {"frequency_cm-1": 780, "symmetry": "Bg", "relative_intensity": null, "raman_active": true, "kinetic_energy": "O 100%", "motion": "stretches Mo–O"}, {"frequency_cm-1": 810, "symmetry": "Ag", "relative_intensity": null, "raman_active": true, "kinetic_energy": "O 100%", "motion": "stretches Mo–O"}]}, "structure": {"cell": {"a": 5.652, "b": 5.655, "c": 9.889, "beta": 125.17}, "sites": [["Sr", "4e", 0.2508, 0.0213, 0.7517], ["Sc", "2a", 0, 0, 0], ["Mo", "2d", 0.5, 0, 0.5], ["O", "4e", 0.2085, 0.2055, 0.4759], ["O", "4e", 0.2591, 0.7212, 0.4725], ["O", "4e", 0.3063, 0.008, 0.255]], "relaxed_in": "r²SCAN+U (U = 2.7 eV on Mo)", "starting_structure": "a calculated one from the Alexandria database"}, "ground_state": {"method": "r²SCAN+U", "program": "dft", "energy_above_hull_meV_per_atom": 0, "magnetic_order": "ferromagnetic"}, "notes_on_the_results": {"notes": ["The second strongest line, at 282 cm⁻¹, is 91% as strong as the strongest, so a small error could make them change places.", "The Born charges, as means over directions and each element's atoms, are 2.51 for Sr, 5.04 for Sc, 6.63 for Mo and −2.78 for O. A line's dipole needn't follow from the mean Born charges, since their principal values run from −4.87 to −1.67 for O."]}, "run_times": {"this_property": ["r²SCAN+U finite-difference Γ-point phonons with their ground state (20 atoms, 96 k-points, spin-polarised): 12 min on 16 vCPUs (AMD EPYC).", "r²SCAN+U single point with Berry-phase polarisation, 31 runs (20 atoms, 245 k-points, spin-polarised): 22 s to 1.9 min each on 16 vCPUs (AMD EPYC), summing to 40 min.", "HSE06 single point (20 atoms, 36 k-points, spin-polarised): 5.4 min on 16 vCPUs (AMD EPYC).", "HSE06 DFPT permittivity and Born charges with their ground state (20 atoms, 36 k-points, further k-points of its own for the field's response, spin-polarised): 7.4 min on 32 vCPUs (AMD EPYC).", "Together these used 19 vCPU-hours."]}}